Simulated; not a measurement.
{"formula": "NaCo2F5", "space_group": "Cmcm", "property": "magnetic ground state among collinear orders", "method": {"name": "r²SCAN+U (U = 2.3 eV on Co)", "program": "dft", "known_error": "On oxides and halides with a U in our tests, it told rightly whether a magnet has a net moment or is an antiferromagnet in 158 of 184, missed measured ordered moments by 0.3 μB on average, and gave an order to 10 of 11 that really have none. Its competing phases and elements may have used any of our builds. Put on one zero, their energies agreed within 0.13 meV per atom in nine of ten, but about one magnetic run in fifty ended in another state."}, "notes": ["The moments are spins alone, and a site's is that within a sphere whose radius is about 0.4 of its atom's shortest bond.", "In our tests on five chlorides and bromides, the gap in r²SCAN with a U was up to 1.5 eV too narrow. We have tested no fluoride, whose gap may be several eV too narrow."], "caution": "Some of these results are doubtful; see the notes after them.", "structure": {"cell": {"a": 3.871, "b": 10.695, "c": 9.899}, "sites": [["Na", "4c", 0, 0.0893, 0.25], ["Co", "8f", 0, 0.3622, 0.0589], ["F", "4c", 0, 0.2972, 0.25], ["F", "8f", 0, 0.1701, 0.5086], ["F", "8f", 0, 0.4595, 0.6206]], "relaxed_in": "r²SCAN+U (U = 2.3 eV on Co)", "starting_structure": "a calculated one from the Alexandria database"}, "values": {"magnetic_order": "antiferromagnetic", "kind_of_order_is_decided_in_this_method": true, "net_moment_μB_per_formula_unit": 0.0, "site_moments_μB": {"Co": [2.62, -2.62]}, "list_of_orders": [{"order": "the ground state's order (spins opposed in all of the Co–Co pairs at 3.16 Å, half at 3.30 Å, all at 3.79 Å and all at 3.88 Å)", "energy_meV_per_magnetic_atom": -19.1}, {"order": "spins opposed in none of the Co–Co pairs at 3.16 Å, half at 3.30 Å, all at 3.79 Å and all at 3.88 Å", "energy_meV_per_magnetic_atom": -18.3}, {"order": "spins opposed in all of the Co–Co pairs at 3.16 Å, half at 3.30 Å, none at 3.79 Å and all at 3.88 Å", "energy_meV_per_magnetic_atom": -13.8}, {"order": "spins opposed in none of the Co–Co pairs at 3.16 Å, half at 3.30 Å, none at 3.79 Å and all at 3.88 Å", "energy_meV_per_magnetic_atom": -13.0}, {"order": "parallel spins", "energy_meV_per_magnetic_atom": 0}]}, "ground_state": {"method": "r²SCAN+U", "program": "dft", "energy_above_hull_meV_per_atom": 48}, "notes_on_the_results": {"notes": ["By their coarse meshes of k-points, the list's energies can be several meV off.", "Spins are opposed in all of the Co–Co pairs at 3.17 Å and in half at 3.30 Å. The pairs that F bridges at over 140° are Co–F–Co at 3.87 Å (145°), all opposed.", "This is the lowest state found from 14 collinear starts. The list's distances and energies, per Co, are from rougher runs with fewer k-points, on the structure relaxed from parallel spins. With the two compared states relaxed and with the full k-points, this state lies 19.4 meV per Co below parallel spins. The list leaves out further states, from −8.8 up.", "The electrons with a U may settle in several states, and this is the lowest that a search found in this cell."]}}